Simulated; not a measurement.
{"formula": "C28H26N2Te2", "space_group": "P-1", "property": "band gap", "method": {"name": "HSE06, without phonons or spin–orbit coupling, but for the values that name the coupling", "program": "dft", "known_error": ""}, "notes": ["The change that spin–orbit coupling makes to the gap is from HSE06 made self-consistent with it."], "structure": {"cell": {"a": 5.853, "b": 7.662, "c": 13.825, "alpha": 100.36, "beta": 90.21, "gamma": 106.13}, "sites": [["C", "2i", 0.011, 0.036, 0.1906], ["C", "2i", 0.204, 0.3851, 0.4481], ["C", "2i", 0.2341, 0.0932, 0.8361], ["C", "2i", 0.2853, 0.4688, 0.3668], ["C", "2i", 0.2947, 0.245, 0.4708], ["C", "2i", 0.2998, 0.6807, 0.1155], ["C", "2i", 0.3241, 0.1481, 0.9341], ["C", "2i", 0.3499, 0.6823, 0.9351], ["C", "2i", 0.3819, 0.1551, 0.7631], ["C", "2i", 0.3851, 0.7327, 0.2136], ["C", "2i", 0.4444, 0.7396, 0.0404], ["C", "2i", 0.4608, 0.4122, 0.3126], ["C", "2i", 0.4483, 0.7243, 0.6632], ["C", "2i", 0.467, 0.1901, 0.4156], ["H", "2i", 0.0213, 0.1744, 0.1768], ["H", "2i", 0.0614, 0.0514, 0.2684], ["H", "2i", 0.1455, -0.0122, 0.1477], ["H", "2i", 0.1175, 0.5963, 0.0964], ["H", "2i", 0.1713, 0.6985, 0.9276], ["H", "2i", 0.2122, 0.0996, 0.9919], ["H", "2i", 0.2273, 0.1834, 0.5335], ["H", "2i", 0.314, 0.1117, 0.6868], ["H", "2i", 0.3095, 0.7634, 0.7061], ["H", "2i", 0.3369, 0.5364, 0.9074], ["H", "2i", 0.4644, 0.7646, 0.8879], ["H", "2i", 0.4624, 0.9167, 0.5656], ["H", "2i", 0.4704, 0.5228, 0.7487], ["N", "2i", 0.0425, 0.4385, 0.5117], ["Te", "2i", 0.1462, 0.6741, 0.3296]], "relaxed_in": "r²SCAN+rVV10", "starting_structure": "a measured one from the Crystallography Open Database"}, "values": {"band_gap_eV": 1.95, "gap_type": "direct", "valence_top_at": "Γ", "conduction_bottom_at": "Γ", "least_direct_gap_eV": 1.95, "band_gap_with_spin_orbit_eV": 1.95, "least_direct_gap_with_spin_orbit_eV": 1.95}, "ground_state": {"method": "r²SCAN+rVV10", "program": "dft", "energy_above_hull_meV_per_atom": 199, "band_gap_eV": 1.42, "band_gap_with_spin_orbit_eV": 1.42, "magnetic_order": "none"}, "notes_on_the_results": {"notes": ["The remaining notes are on the crystal's structure and ground state.", "Its volume ends 5% smaller than in the measured structure from which it began. The calculation leaves out thermal and zero-point expansion."]}, "run_times": {"this_property": ["HSE06 single point with band energies (58 atoms, 24 k-points, bands at 4 k-points): 32 s on 32 vCPUs (Intel Xeon).", "HSE06 single point (58 atoms, 8 k-points): 29 s on 16 vCPUs (Intel Xeon).", "HSE06+SOC single point (58 atoms, 8 k-points): 2.6 min on 16 vCPUs (Intel Xeon).", "Together these used 67 vCPU-minutes."]}}